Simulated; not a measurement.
{"formula": "PtBi2Te", "space_group": "Pnma", "property": "Bader charges", "method": {"name": "r²SCAN+rVV10, with Bader's analysis of the density", "program": "our DFT code", "known_error": "In our tests on over 100 crystals, our DFT code's and VASP's mean charges of an element differed by 0.01 e in the median, and by about 0.3 e at most, in perchlorates, where our DFT code's match a calculation with all the electrons."}, "notes": ["A Bader charge is not an oxidation state: in a salt it's usually smaller, and in an alloy it also counts how the atoms share the space.", "Our own script averages the atoms' charges, and gives any maximum of the density on a bond between two like atoms of a non-metal or metalloid to those atoms.", "Electrons between the atoms, as in an electride, count as an atom's unless the density has a maximum there.", "The values leave out spin–orbit coupling."], "values": {"mean_charges_e": {"Pt": -0.81, "Bi": 0.59, "Te": -0.37}, "mean_basin_volumes_Å3": {"Pt": 24.0, "Bi": 25.3, "Te": 32.0}}, "structure": {"cell": {"a": 6.691, "b": 7.686, "c": 8.294}, "sites": [["Pt", "4c", 0.1803, 0.25, 0.0739], ["Bi", "8d", 0.1408, 0.5292, 0.8319], ["Te", "4c", 0.048, 0.25, 0.5583]], "relaxed_in": "r²SCAN+rVV10", "starting_structure": "a calculated one from the Alexandria database"}, "ground_state": {"method": "r²SCAN+rVV10", "program": "our DFT code", "energy_above_hull_meV_per_atom": 130, "magnetic_order": "none"}, "run_times": {"this_property": ["Our DFT code, r²SCAN+rVV10 single point with Bader charges (16 atoms, 240 k-points): 49 s on 16 vCPUs (Intel Xeon)."]}}